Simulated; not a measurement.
{"formula": "Cu2CdGeSe4", "space_group": "Pmn2_1", "property": "point defect", "of": {"defect": "Sb on Ge's site"}, "method": {"name": "HSE06 supercell at one k-point, with the atoms held where r²SCAN left them after a search in PBEsol, and corrected for its size", "program": "VASP 6.6.1, with our DFT code for the band gap and the permittivities, our DFT code for the step to the valence-band top, and pydefect 0.10.1 for the correction", "known_error": "Twenty donors' levels were 0.13 eV from measured ones on average, but the eight deeper than 0.1 eV were 0.3 off and the worst 1.2. Any check of this hybrid's levels against measurement, here or in the notes, used r²SCAN's step from the supercell's highest filled level to the valence-band top. None was repeated with the hybrid's own step, which is used here. That step is calculated in our DFT code, and is taken to be the same in VASP."}, "notes": ["Only the nearest neighbours are listed, so longer bonds may be left out.", "The remaining notes are on the crystal's structure and ground state.", "r²SCAN puts Cu's and Ag's filled d levels too high, so such a compound's gap is typically 0.6 to 1.1 eV too narrow, and can close."], "caution": "Some of these results are doubtful; see the notes after them.", "structure": {"cell": {"a": 8.102, "b": 6.891, "c": 6.62}, "sites": [["Cu", "4b", 0.2486, 0.1723, 0], ["Cd", "2a", 0, 0.3446, 0.4961], ["Ge", "2a", 0, 0.6745, 0.995], ["Se", "2a", 0, 0.3389, 0.8984], ["Se", "2a", 0, 0.7048, 0.3575], ["Se", "4b", 0.2336, 0.8463, 0.8627]], "relaxed_in": "r²SCAN", "starting_structure": "a calculated one from the Open Quantum Materials Database"}, "values": {"host_band_gap_eV": 0.94, "stable_charges": [1, 0], "transition_levels": [{"charges": "+1/0", "above_valence_band_eV": 0.66, "below_conduction_band_eV": 0.28}]}, "ground_state": {"method": "r²SCAN", "program": "our DFT code", "energy_above_hull_meV_per_atom": 6, "magnetic_order": "none"}, "notes_on_the_results": {"notes": ["Charges from +1 to −1 were calculated, in a supercell of 48 atoms whose images lie 9.6 Å apart. There, at one mean-value k-point, away from Γ, VASP relaxed eleven defect structures with PBEsol, and then, with r²SCAN, the best at each charge that the defect held. A relaxation stops, often at its first step in the second functional, once it is predicted to gain under 4 meV more in the first or 8 meV in the second, and that gain is counted. One that runs out of steps may have up to 50 meV left. The size correction (after Kumagai and Oba) uses a static permittivity of 12.0 to 12.6 by axis, from our DFT code's perturbation theory with r²SCAN. That functional gives this crystal a direct gap of only 0.21 eV, so the permittivity is a rough one, from a coarse k-mesh that avoids the points of high symmetry.", "VASP then ran HSE06 on three of the defect's structures and on the perfect cell, with the atoms held. Those are the states that were stable in r²SCAN or might become so, and the hybrid hasn't tested any other charge. The valence-band top is the perfect cell's highest level, moved by HSE06's own step from its k-point to the true top, and the gap of 0.9 eV is HSE06's by our DFT code. The step from the perfect cell's highest filled level to the valence-band top is 0.26 eV, by two HSE06 runs in our DFT code on r²SCAN's structures: the perfect supercell at its one k-point, and the crystal's own cell on a k-mesh. Having only one k-point shifts that level, usually downwards through the exact exchange, and counting the step from it cancels that error.", "As the Fermi level rises through the gap, the defect's charge goes from +1 to 0. (+1/0) lies 0.66 eV above the valence-band top and 0.28 eV below the conduction-band bottom. No negative state was found to be stable in the gap (though the crossing (0/−1) lies only 0.14 eV inside the conduction band).", "Counting from the valence-band top, the study from r²SCAN's energies, in the same gap, has (+1/0) at 0.64 eV.", "At a charge of +1, it has 4 Se at 2.56 to 2.60 Å, where Ge had 4 Se at 2.40 Å. At a charge of 0, with one unpaired electron and 66% of the atoms' spin on four Se, it has 4 Se at 2.65 to 2.70 Å, where Ge had 4 Se at 2.40 Å.", "Not every starting structure settled in the search for a distortion that traps an electron at a charge of +1, so a lower state at a charge of 0 may have been missed.", "Another form of this crystal is 3 meV per atom lower, so this one may be unstable to a distortion that this supercell can't hold."]}, "run_times": {"this_property": ["Our DFT code, r²SCAN single point (16 atoms, 36 k-points): 26 s on 4 vCPUs (AMD EPYC).", "Our DFT code, HSE06 single point, 2 runs (16 atoms, 54 k-points): 4.3 to 4.7 min each on 16 vCPUs (AMD EPYC).", "Our DFT code, HSE06 single point with band energies (16 atoms, 54 k-points, bands at 4 k-points): 7.3 min on 16 vCPUs (AMD EPYC).", "Our DFT code, r²SCAN single point with band energies (16 atoms, 54 k-points, bands at 4 k-points): 33 s on 4 vCPUs (AMD EPYC).", "Our DFT code, r²SCAN DFPT permittivity and Born charges with their ground state (16 atoms, 36 k-points): 11 min on 16 vCPUs (AMD EPYC).", "Our DFT code, r²SCAN DFPT Γ-point phonons with their ground state (16 atoms, 36 k-points): 98 min on 16 vCPUs (AMD EPYC).", "pydefect, finite-size charge corrections, 12 runs: 2 to 3 s each on 4 vCPUs (AMD EPYC), summing to 30 s.", "Our DFT code, HSE06 single point of the perfect supercell for the step to the valence-band top (48 atoms, 1 k-point): 33 s on 16 vCPUs (Intel Xeon).", "Our DFT code, HSE06 single point with band edges for the step to the valence-band top (16 atoms, 48 k-points): 67 s on 16 vCPUs (Intel Xeon).", "Its runs, timed or not, include those on the perfect crystal, and the semilocal search for the defect's structures."]}}